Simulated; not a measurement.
{"formula": "La2Fe2I", "space_group": "P6_3/mmc", "property": "surface energy and work function", "of": {"face": "(0 0 0 1)", "termination": "half a plane of I, with La at 2.57 Å beneath it as cut"}, "method": {"name": "r²SCAN+rVV10 on a slab", "program": "dft", "known_error": "In our r²SCAN tests on four faces of Fe and Ni, work functions were 0.25 to 1.0 eV too low, and Fe's mean surface energy matched measurement; other magnets' are untested."}, "notes": ["The slab was started in the crystal's magnetic order, and no other was tried at the face.", "The surface stress is rough: in our test on one face of a metal, it went from 0.8 to 1.9 N/m with the mesh and the thickness.", "The moments are sizes, for each element's outermost atoms, however deep those lie. Each is within a sphere whose radius is about 0.4 of its atom's shortest bond, so a change in that bond at the face changes the value by that alone.", "The cut leaves half of one plane on each side, and a face that ends in a whole plane can have very different values.", "The cut breaks 20.2 La–I (3.50 to 3.51 Å) bonds per nm², for the two new faces together.", "The slab is bare and stoichiometric. A learned potential (PET-OMat) chose its cut and starting positions, from which r²SCAN+rVV10 relaxed it. A reconstruction may have been missed, and no other thickness was tried.", "The values leave out spin–orbit coupling.", "The remaining notes are on the crystal's structure and ground state.", "A non-collinear magnetic order, of which none was calculated, may be lower.", "r²SCAN+rVV10 can give a metal moments that are too large, or that the real one lacks, and can choose the wrong order.", "r²SCAN puts the magnetic metals Cr, Fe and Co too low in energy beside many of their compounds, so this crystal's energy above the hull may be too high."], "caution": "The crystal's structure or ground state is in some doubt; see the notes after the results.", "values": {"surface_energy_J_per_m2": 0.52, "work_function_eV": 3.82, "tensile_surface_stress_averaged_over_directions_N_per_m": 0.1, "outer_atoms_move_out_from_slab_middle_A": {"I": -0.15}, "moment_within_spheres_of_topmost_atoms_μB": {"Fe": 2.31}, "their_moment_within_spheres_in_the_crystal_μB": {"Fe": 2.33}}, "structure": {"cell": {"a": 4.14, "c": 17.938}, "sites": [["La", "4e", 0, 0, 0.107], ["Fe", "4f", "1/3", "2/3", 0.5027], ["I", "2c", "1/3", "2/3", 0.25]], "relaxed_in": "r²SCAN+rVV10", "starting_structure": "a measured one from the Crystallography Open Database", "slab": {"atoms": 40, "thickness_A": 17.9, "surface_cell": {"a": 7.12, "b": 8.34, "gamma": 90.0}}}, "ground_state": {"method": "r²SCAN+rVV10", "program": "dft", "energy_above_hull_meV_per_atom": 71, "magnetic_order": "antiferromagnetic"}, "notes_on_the_results": {"notes": ["The remaining notes are on the crystal's structure and ground state.", "In its magnetic order, a distortion strains the crystal by up to 0.8% and shifts atoms by up to 0.01 Å, which is averaged out in the structure that is given."]}, "run_times": {"this_property": ["The learned potential PET-OMat, first guess at the structure, which DFT may not use (20 atoms): 8 s on 4 vCPUs (Intel Xeon).", "The learned potential PET-OMat, screening and relaxations of candidate slabs, 3 runs (at most 96 atoms): from 1.9 min to 3.0 min (both of those: 1 face) on 16 vCPUs, summing to 7.0 min.", "r²SCAN+rVV10 relaxation in a fixed cell, 3 runs (40 atoms, spin-polarised, cell with vacuum): from 7.4 min (30 k-points, 5 steps) to 9.2 min (18 k-points, 8 steps) on 16 vCPUs (AMD EPYC), summing to 25 min.", "r²SCAN+rVV10 relaxation in a fixed cell, 2 runs (80 atoms, 10 k-points, spin-polarised, cell with vacuum, 8 steps): 4.9 to 5.8 min each on 32 vCPUs (AMD EPYC).", "r²SCAN+rVV10 single point, 8 runs (spin-polarised): from 96 s (20 atoms, 468 k-points) to 13 min (80 atoms, 21 k-points, cell with vacuum) on 16 vCPUs (AMD EPYC), summing to 52 min.", "Together these used 28 vCPU-hours.", "These runs were for 5 cuts of its faces together."]}}